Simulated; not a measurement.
{"formula": "C8H15N3O3S", "space_group": "P-1", "property": "Bader charges", "method": {"name": "r²SCAN+rVV10, with Bader's analysis of the density", "program": "our DFT code", "known_error": "In our tests on over 100 crystals, our DFT code's and VASP's mean charges of an element differed by 0.01 e in the median, and by about 0.3 e at most, in perchlorates, where our DFT code's match a calculation with all the electrons."}, "notes": ["Sites are numbered by element in the order of the structure's list, and are given only where an element's atoms differ by 0.05 e or more.", "A Bader charge is not an oxidation state: in a salt it's usually smaller, and in an alloy it also counts how the atoms share the space.", "Our own script averages the atoms' charges, and gives any maximum of the density on a bond between two like atoms of a non-metal or metalloid to those atoms.", "The remaining notes are on the crystal's structure and ground state.", "In a crystal of molecules, the gap in r²SCAN+rVV10 was typically 35 to 45% narrower than by G₀W₀ in our tests."], "structure": {"cell": {"a": 7.373, "b": 8.686, "c": 8.971, "alpha": 72.6, "beta": 85.48, "gamma": 76.1}, "sites": [["C", "2i", 0.0064, 0.0398, 0.2578], ["C", "2i", 0.0067, 0.821, 0.6734], ["C", "2i", 0.1096, 0.7967, 0.154], ["C", "2i", 0.1356, 0.0061, 0.7909], ["C", "2i", 0.1442, 0.3474, 0.4392], ["C", "2i", 0.1788, 0.2079, 0.363], ["C", "2i", 0.3207, 0.3844, 0.4835], ["C", "2i", 0.3384, 0.931, 0.7866], ["H", "2i", 0.09, 0.8431, 0.5653], ["H", "2i", 0.0612, 0.4588, 0.3587], ["H", "2i", 0.085, 0.7066, 0.7537], ["H", "2i", 0.0559, 0.3161, 0.5428], ["H", "2i", 0.1213, 0.6123, 0.0548], ["H", "2i", 0.1703, 0.1916, 0.8861], ["H", "2i", 0.2605, 0.2395, 0.255], ["H", "2i", 0.262, 0.0941, 0.4411], ["H", "2i", 0.336, 0.6224, 0.1165], ["H", "2i", 0.2875, 0.488, 0.5341], ["H", "2i", 0.3606, 0.8116, 0.7636], ["H", "2i", 0.4048, 0.9121, 0.8973], ["H", "2i", 0.409, 0.0119, 0.6955], ["H", "2i", 0.4108, 0.4169, 0.3819], ["H", "2i", 0.4019, 0.2781, 0.5703], ["O", "2i", 0.1579, 0.4316, 0.9367], ["O", "2i", 0.3943, 0.2479, 0.8899], ["O", "2i", 0.4214, 0.4996, 0.8571], ["N", "2i", 0.0752, 0.1414, 0.8492], ["N", "2i", 0.195, 0.6693, 0.104], ["N", "2i", 0.3249, 0.3939, 0.8944], ["S", "2i", 0.2209, 0.9102, 0.2302]], "relaxed_in": "r²SCAN+rVV10", "starting_structure": "a measured one from the Crystallography Open Database"}, "values": {"mean_charges_e": {"C": 0.17, "H": 0.12, "O": -0.58, "N": -0.6, "S": 0.31}, "charges_of_unlike_sites_e": {"C1": -0.17, "C2": 0.04, "C3": 1.07, "C4": 0.41, "C5": 0.04, "C6": 0.03, "C7": -0.02, "C8": -0.01, "H1": 0.02, "H2": 0.0, "H3": 0.07, "H4": -0.01, "H5": 0.51, "H6": 0.53, "H7": 0.01, "H8": -0.02, "H9": 0.53, "H10": 0.0, "H11": 0.07, "H12": 0.08, "H13": 0.03, "H14": 0.03, "H15": 0.0, "N1": -1.35, "N2": -1.32, "N3": 0.88}, "mean_basin_volumes_Å3": {"C": 8.7, "H": 5.8, "O": 15.6, "N": 11.4, "S": 25.0}}, "ground_state": {"method": "r²SCAN+rVV10", "program": "our DFT code", "energy_above_hull_meV_per_atom": 269, "magnetic_order": "none"}, "notes_on_the_results": {"notes": ["The remaining notes are on the crystal's structure and ground state.", "Its volume ends 8% smaller than in the measured structure from which it began. The calculation leaves out thermal and zero-point expansion."]}, "run_times": {"this_property": ["Our DFT code, r²SCAN+rVV10 single point with Bader charges (60 atoms, 80 k-points): 30 s on 16 vCPUs (AMD EPYC)."]}}